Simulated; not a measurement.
{"material": "amorphous Al₂TiO₅", "nominal_atomic_percent": {"Al": 25.0, "O": 62.5, "Ti": 12.5}, "how_its_cells_were_made": "The learned potential PET-MAD-S 1.6 cooled 6 melts of about 96 atoms (starting temperature 2900 to 3600 K) at 64 to 78 K/ps, with its pressure corrected to DFT's, to 45% of their starting temperature, and then to 300 K in a few ps. VASP, in r²SCAN+rVV10 without spin, then relaxed each glass's atoms and volume at 0 K. Springs kept the hot anions from pairing. So fast a quench leaves more disorder than a real glass has, and the composition may really crystallise or unmix.", "cell": "Number 1 of 4. One cell's values scatter about the glass's.", "atoms_in_the_cell": {"Al": 24, "O": 60, "Ti": 12}, "structure": {"method": "A learned potential's quench, last relaxed in r²SCAN+rVV10 by our DFT code.", "cubic_cell_side_angstrom": 10.103, "positions_angstrom": {"Al": [[1.25, 1.27, 9.59], [1.33, 9.83, 7.53], [9.73, 5.93, 8.43], [7.68, 7.8, 7.81], [2.05, 7.38, 5.9], [6.44, 2.3, 1.01], [4.48, 8.32, 7.35], [6.22, 0.26, 8.68], [7.41, 2.59, 4.45], [7.29, 6.82, 1.73], [5.14, 9.83, 2.69], [2.42, 5.25, 3.35], [3.46, 7.75, 2.41], [9.61, 2.22, 1.73], [0.52, 8.02, 2.87], [2.3, 0.5, 2.2], [1.46, 2.67, 4.05], [5.34, 5.21, 2.51], [5.75, 7.84, 4.47], [4.23, 5.39, 5.85], [7.85, 9.76, 2.32], [3.61, 9.3, 9.99], [6.38, 0.27, 5.45], [8.84, 3.4, 9.45]], "O": [[0.71, 8.02, 4.83], [4.4, 2.41, 7.39], [2.64, 4.33, 6.65], [2.02, 8.89, 2.45], [5.43, 3.4, 2.06], [5.95, 1.77, 9.5], [2.92, 2.06, 4.96], [0.54, 9.8, 9.12], [7.6, 9.33, 8.81], [9.14, 5.32, 5.36], [8.14, 0.82, 5.16], [4.65, 4.42, 4.31], [9.12, 0.41, 1.22], [8.86, 2.66, 3.44], [5.44, 8.95, 6.0], [0.98, 1.52, 2.78], [5.94, 7.31, 8.28], [2.87, 6.22, 4.82], [1.23, 5.68, 9.61], [0.54, 2.62, 5.84], [9.9, 4.2, 7.79], [6.49, 0.98, 7.1], [7.25, 4.39, 4.06], [5.86, 6.4, 5.52], [8.04, 8.24, 6.1], [3.67, 6.73, 7.03], [6.26, 5.73, 0.77], [3.73, 5.99, 2.26], [7.58, 8.41, 1.18], [7.02, 3.94, 8.9], [2.58, 0.58, 0.43], [2.73, 3.5, 2.91], [9.26, 7.61, 8.7], [8.08, 2.85, 0.91], [1.04, 6.36, 7.1], [0.97, 4.4, 4.3], [2.9, 7.8, 9.42], [4.2, 5.21, 9.22], [4.63, 9.61, 8.61], [1.92, 1.37, 7.95], [7.91, 5.96, 7.51], [0.01, 0.08, 6.47], [0.1, 4.13, 1.99], [6.46, 0.76, 1.9], [9.18, 9.03, 3.32], [6.17, 6.73, 3.07], [8.74, 1.94, 8.3], [2.57, 8.87, 6.79], [5.6, 4.56, 6.96], [5.81, 1.78, 4.52], [7.63, 3.14, 6.2], [1.28, 6.4, 2.6], [3.88, 0.99, 2.77], [6.6, 9.34, 3.78], [8.97, 5.21, 9.94], [4.47, 8.81, 1.31], [0.32, 2.55, 0.09], [8.72, 6.08, 2.45], [4.27, 8.5, 3.75], [10.09, 7.77, 1.06]], "Ti": [[2.75, 6.18, 8.71], [9.15, 8.97, 10.07], [9.12, 4.62, 3.54], [0.16, 5.75, 1.09], [2.81, 2.5, 6.73], [9.12, 1.8, 6.61], [7.21, 5.2, 5.94], [0.63, 4.66, 6.23], [4.32, 2.74, 3.55], [9.27, 9.11, 5.19], [6.2, 2.8, 7.68], [5.98, 5.56, 9.01]]}}, "density": {"method": "The volume that VASP's r²SCAN+rVV10 gave after the learned potential's quench.", "known_error": "It was 4% from the measured density (root mean square) in 45 oxide glasses and dense films.", "g_per_cm3": 3.51}, "thermal_conductivity": {"method": "Calculated by the harmonic theory of Allen and Feldman, in r²SCAN+rVV10 without spin, by our plane-wave PAW DFT code. That relaxed the cell's atoms again at its volume, to 0.003 eV/Å, and found its force constants by perturbation theory, at 500 eV and Γ. They were interpolated to 4×4×4 wavevectors, with the long-ranged forces of the Born charges. A mode's diffusivity sums its couplings to the others by the heat flux, and we gave that sum's delta function a Gaussian's standard deviation of 1.5 meV, which is four spacings of the lower half of the modes. The modes have Bose–Einstein statistics, and the structure is frozen at every temperature. Anharmonicity, the long free paths of sound waves, any electrons' heat and a film's interfaces are left out.", "known_error": "It usually reads low, and it failed its check on films. For about 55 bulk oxide glasses at room temperature, it gave a median 0.8 of the measured value, and 0.65 to 1.1 for eight in ten. About a quarter of those were measured as diffusivities, which we multiplied by our own heat capacities. For 19 oxide and nitride films the median was 0.8 too, but that range was 0.5 to 1.6, and it predicted the changes between one laboratory's films no better than assuming none. In–Zn and In–Ga–Zn oxides read 0.45 to 0.75, and no oxide of Hf or Zr could be checked. Other temperatures are nearly unchecked, and the cold values can be much lower still, as Si₃N₄'s was at 100 K.", "cautions": ["Some of these results are doubtful; see the notes after them."], "at_300_k_w_per_m_k": 1.4, "along_x_y_and_z_at_300_k_w_per_m_k": [1.38, 1.42, 1.42], "by_temperature_w_per_m_k": {"100 K": 0.535, "150 K": 0.85, "200 K": 1.09, "250 K": 1.27, "300 K": 1.4, "400 K": 1.57, "500 K": 1.67, "600 K": 1.73}, "notes_on_the_results": {"cautions": ["In this cell, the Bragg reflections are near or over our limit for a glass, so there may be some crystalline order."]}}, "dielectric_response": {"method": "Perturbation theory in r²SCAN+rVV10 by our DFT code, on a shifted 2×2×2 mesh, with the ions' part from the harmonic modes at Γ. One soft mode can dominate that part in a cell.", "known_error": "These weren't themselves checked against measurements. In 356 oxide cells both constants were a median 2% above those of a method in VASP, whose static constant erred by about 25% against measured oxides. That one was 1.6 to 1.8 times too high for five of nine films with much La or Zr, and only 0.4 to 0.6 of the four highest measured constants, those of Nb₂O₅, SrTa₂O₆, LaLuO₃ and a bismuth borate.", "electronic_dielectric_constant": 3.79, "static_dielectric_constant": 16.6, "mean_born_charges_e": {"Al": 3.03, "O": -2.12, "Ti": 4.56}}, "notes_on_the_results": {"remarks": ["2 melts gave no relaxation. The relaxation stalled."]}, "run_times": ["r²SCAN+rVV10 relaxation, perturbation theory with a field and Allen–Feldman sums in our DFT code (96 atoms): 349 s on 16 vCPUs (AMD EPYC)."]}